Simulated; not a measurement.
{"formula": "BaMg2O3", "space_group": "Immm", "property": "phonon spectrum", "method": {"name": "harmonic phonons by finite displacements in r²SCAN", "program": "The DFT code for the forces and phonopy 4.13 for the interpolation, with our own scripts for the force constants and sums", "known_error": "In our tests of r²SCAN on insulators without moments, the highest optical frequency at Γ, without any longitudinal shift, was typically 1.3% from the measured one (91 crystals) and the entropy at 298 K 1.2% (62), with nine in ten within about 6 and 4%, but one soft polar mode was 30% too low."}, "notes": ["The force constants are from frozen waves at 12 distinct wavevectors, on a superlattice that is at least 11 Å across.", "The LO–TO splitting is from Born charges and ε∞ found by perturbation theory with r²SCAN.", "The optical frequencies at Γ are without the shift of the longitudinal modes.", "The sums over the modes are given whether or not the crystal survives to each temperature, and leave out anharmonicity and thermal expansion.", "An instability between the calculated wavevectors could be missed, as could a weak one to a uniform strain.", "The Debye temperature is that of a Debye spectrum with the same mean frequency, and can lie far from the usual one, which rests on the sound waves.", "The dispersion's lines are in the reciprocal axes of the conventional cell, and run from Γ up to the wave that doubles the primitive cell. A point with * is interpolated, which is least sure for the lowest branches, and can make a real mode imaginary. At ζ = 0 the longitudinal modes have their shift for that direction.", "Wavevectors q are in the reciprocal axes of the conventional cell.", "The remaining notes are on the crystal's structure and ground state.", "The gap in r²SCAN is typically 20 to 30% too narrow, by our tests."], "structure": {"cell": {"a": 3.593, "b": 4.175, "c": 10.579}, "sites": [["Ba", "2a", 0, 0, 0], ["Mg", "4i", 0, 0, 0.3089], ["O", "2c", 0.5, 0.5, 0], ["O", "4j", 0.5, 0, 0.2163]], "relaxed_in": "r²SCAN", "starting_structure": "a calculated one from the Open Quantum Materials Database"}, "values": {"has_imaginary_modes": false, "highest_frequency_cm-1": 629, "optical_frequencies_at_gamma_cm-1": [110, 141, 146, 213, 300, 320, 333, 346, 379, 404, 442, 447, 508, 519, 526], "highest_longitudinal_frequency_at_gamma_cm-1": 629, "frequencies_at_zone_boundary_cm-1": {"q = (0, 0, 1)": [60, 76, 116, 121, 162, 191, 241, 265, 308, 314, 340, 356, 377, 451, 504, 527, 575, 582], "q = (0, 1/2, 1/2)": [70, 88, 128, 190, 219, 248, 268, 294, 300, 311, 337, 448, 461, 471, 475, 480, 532, 591], "q = (1/2, 0, 1/2)": [81, 82, 146, 169, 228, 262, 291, 313, 344, 375, 382, 391, 414, 452, 455, 510, 518, 559], "q = (1/2, 1/2, 0)": [86, 89, 121, 188, 256, 280, 301, 306, 308, 322, 326, 352, 383, 450, 461, 504, 559, 559]}, "dispersion_cm-1": {"(ζ, 0, 0)": {"ζ = 0": [0, 0, 0, 141, 142, 146, 258, 300, 320, 333, 346, 379, 404, 442, 508, 519, 526, 623], "ζ = 1/4*": [60, 79, 117, 149, 184, 192, 301, 319, 321, 329, 372, 397, 401, 422, 501, 507, 520, 602], "ζ = 1/2": [81, 82, 145, 178, 210, 262, 291, 335, 344, 368, 376, 385, 421, 452, 455, 498, 545, 545], "ζ = 3/4*": [78, 88, 109, 185, 214, 220, 278, 280, 311, 321, 348, 385, 398, 480, 493, 507, 522, 581], "ζ = 1": [60, 76, 116, 121, 162, 191, 241, 265, 308, 314, 340, 356, 377, 451, 504, 527, 575, 582]}, "(0, ζ, 0)": {"ζ = 0": [0, 0, 0, 110, 146, 168, 213, 320, 333, 334, 346, 404, 442, 447, 508, 519, 526, 599], "ζ = 1/4*": [64, 68, 106, 152, 159, 202, 244, 266, 319, 351, 396, 418, 431, 454, 488, 498, 548, 586], "ζ = 1/2": [70, 88, 127, 214, 216, 218, 270, 293, 300, 304, 384, 400, 462, 471, 475, 491, 552, 576], "ζ = 3/4*": [66, 97, 101, 184, 209, 212, 215, 272, 326, 329, 338, 360, 427, 457, 493, 523, 550, 590], "ζ = 1": [60, 76, 116, 121, 162, 191, 241, 265, 308, 314, 340, 356, 377, 451, 504, 527, 575, 582]}, "(0, 0, ζ)": {"ζ = 0": [0, 0, 0, 110, 141, 211, 213, 300, 320, 333, 346, 379, 404, 447, 491, 508, 526, 629], "ζ = 1/4*": [24, 30, 50, 111, 143, 210, 211, 295, 318, 334, 348, 379, 391, 448, 503, 507, 526, 625], "ζ = 1/2": [44, 55, 90, 114, 149, 202, 213, 283, 315, 336, 352, 362, 378, 449, 506, 526, 528, 615], "ζ = 3/4*": [56, 71, 111, 118, 157, 194, 228, 271, 311, 330, 339, 355, 378, 450, 504, 527, 554, 599], "ζ = 1": [60, 76, 116, 121, 162, 191, 241, 265, 308, 314, 340, 356, 377, 451, 504, 527, 575, 582]}}, "density_of_states": {"bin_width_cm-1": 40, "percent_of_modes": [0, 4, 10, 4, 6, 6, 6, 10, 11, 9, 8, 6, 7, 6, 5, 1]}, "mean_frequency_cm-1": 324, "mean_frequency_by_element_cm-1": {"Ba": 104, "Mg": 349, "O": 381}, "debye_temperature_of_the_mean_frequency_K": 622, "widest_gap_cm-1": 0, "zero_point_energy_meV_per_atom": 60.3, "vibrational_free_energy_meV_per_atom": {"50 K": 60, "100 K": 58, "200 K": 49, "298 K": 32, "600 K": -58, "1000 K": -233}, "vibrational_entropy_J_per_K_mol_atoms": {"50 K": 1.4, "100 K": 4.9, "200 K": 13.1, "298 K": 20.3, "600 K": 35.7, "1000 K": 48.0}, "isochoric_heat_capacity_J_per_K_mol_atoms": {"50 K": 2.9, "100 K": 7.8, "200 K": 16.0, "298 K": 20.0, "600 K": 23.5, "1000 K": 24.4}, "isochoric_specific_heat_at_298_K_J_per_g_K": 0.512, "mean_on_site_force_constant_N_per_m": {"Ba": 108, "Mg": 191, "O": 153}, "rms_displacement_along_one_axis_at_298_K_Å": {"Ba": 0.083, "Mg": 0.07, "O": 0.08}, "rms_displacement_along_one_axis_at_0_K_Å": {"Ba": 0.037, "Mg": 0.048, "O": 0.057}, "rms_displacement_by_axis_at_298_K_Å": {"Ba": {"a": 0.08, "b": 0.082, "c": 0.086}, "Mg": {"a": 0.071, "b": 0.071, "c": 0.068}, "O": {"a": 0.081, "b": 0.074, "c": 0.084}}}, "ground_state": {"method": "r²SCAN", "program": "dft", "energy_above_hull_meV_per_atom": 46, "magnetic_order": "none"}, "notes_on_the_results": {"notes": ["The zone's boundary is listed only where a wave doubles the cell. The softest mode there has 96% of its kinetic energy on Ba, and moves the atoms mostly along a. Ba moves furthest.", "The spectrum has no gap wider than 6 cm⁻¹."]}, "run_times": {"this_property": ["r²SCAN single point, 63 runs: from 6 s (6 atoms, 128 k-points) to 24 s (24 atoms, 32 k-points) on 4 vCPUs (AMD EPYC), summing to 15 min.", "r²SCAN DFPT permittivity and Born charges with their ground state (6 atoms, 128 k-points, further k-points of its own for the field's response): 9 s on 4 vCPUs (Intel Xeon 6975P-C).", "phonopy, phonon spectrum and thermal properties from given force constants (6 atoms): 2 s on 4 vCPUs (AMD EPYC).", "phonopy, phonon density of states from given force constants (6 atoms): 2 s on 4 vCPUs (AMD EPYC).", "phonopy, phonon dispersion from given force constants (6 atoms): 1 s on 4 vCPUs (AMD EPYC).", "Together these used 63 vCPU-minutes."]}}